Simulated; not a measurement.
{"formula": "TiAl3", "space_group": "Pm-3m", "property": "phonon-limited electrical resistivity", "method": {"name": "Harmonic phonons and their coupling to the electrons by linear response in r²SCAN, without spin–orbit coupling, and then the Boltzmann equation, whose result our own script scales to the converged plasma energy", "program": "dft", "known_error": "In our tests it gave 0.35 to 1.6 times the measured resistivities of 37 compounds, and typically 0.85 times."}, "notes": ["The mesh of phonons stands for a supercell 14 Å wide. The electrons' smearing of 0.4 eV, with which the phonons were calculated, can hide a weak charge-density wave.", "The wire is a square one along an edge of the cubic cell, whose walls scatter every electron diffusely. Wires in other directions may differ: in our two tests on cubic metals, they gave up to 7% more in NiAl, and about twice as much in ReO₃.", "In our tests on 20 superconductors, λ in r²SCAN was typically 1.5 times the value inferred from experiment."], "caution": "Some of these results are doubtful; see the notes after them.", "values": {"resistivity_300K_microohm_cm": 11, "resistivity_rise_300K_percent_per_K": 0.41, "resistivity_77K_microohm_cm": 0.86, "resistivity_of_8nm_wire_along_best_of_three_axes_300K_microohm_cm": 23, "current_weighted_mean_free_path_300K_nm": 9.3, "drude_lifetime_300K_fs": 12, "electronic_thermal_conductivity_by_wiedemann_franz_300K_W_per_m_K": 68, "plasma_energy_eV": 6.0, "root_mean_square_fermi_speed_1e6_m_per_s": 0.64, "states_of_both_spins_at_fermi_level_per_eV_per_atom": 0.52, "electron_phonon_coupling_lambda": 0.33, "transport_electron_phonon_coupling": 0.38, "phonon_energy_below_which_half_of_the_transport_coupling_lies_meV": 29, "phonon_energy_below_which_half_of_the_resistivity_at_77K_lies_meV": 24}, "measured": ["Measured on TiAl3 (phase not stated): resistivity 16.5 μΩ cm (fused sample)."], "structure": {"cell": {"a": 3.956}, "sites": [["Ti", "1a", 0, 0, 0], ["Al", "3c", 0, 0.5, 0.5]], "relaxed_in": "r²SCAN", "starting_structure": "a calculated one from the Materials Cloud three-dimensional crystals database, as copied in the data set Massive Atomic Diversity"}, "ground_state": {"method": "r²SCAN", "program": "dft", "energy_above_hull_meV_per_atom": 33, "magnetic_order": "none"}, "notes_on_the_results": {"notes": ["In μΩ cm, the resistivity is 1207 times the transport coupling, λ_tr, over the square of the plasma energy in eV, times 0.89 for how fully 300 K excites the phonons, and times 0.96 for the rest: the current favours the states that scatter least, and the bands change within kT of the Fermi level. The rise with temperature and the value at 77 K are by Ziman's formula, which at 77 K lay 10 to 80% above the full Boltzmann equation in our tests.", "The mean free path isn't scaled to the converged plasma energy, and its convergence with the mesh for the Fermi surface wasn't checked. With an eighth of the points on the mesh for the Fermi surface, the resistivity comes out within 1%, and the wire's differs by 1%. The full mesh's density of states is within 3% of the converged one. The phonons' own mesh wasn't refined.", "The remaining notes are on the crystal's structure and ground state.", "The crystal lies 33 meV per atom above another structure of this formula, in space group I4/mmm."]}, "run_times": {"this_property": ["r²SCAN single point (4 atoms, 128 k-points): 4 s on 4 vCPUs (AMD EPYC).", "r²SCAN relaxation, 2 runs (4 atoms, 2 steps): 5 s (686 k-points) and 8 s (3,456 k-points) on 4 vCPUs (AMD EPYC).", "r²SCAN DFPT electron–phonon coupling with its ground state, Boltzmann resistivity and Eliashberg equations (4 atoms, 864 k-points, 32-point q-mesh, 23,328-point fine k- and q-mesh): 9.6 min on 16 vCPUs (AMD EPYC).", "Together these used 2.6 vCPU-hours."]}}